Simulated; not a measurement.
{"formula": "Y2Pd4GaAl3", "space_group": "P-4m2", "property": "optical response and colour of a metal", "method": {"name": "r²SCAN", "program": "dft", "known_error": "In our tests on 21 metals, its reflectance near 633 nm missed the measured one by 4 percentage points in the median, but by 19 to 28 in copper, TiN and AuAl₂, and in an earlier test by 38 in VN."}, "notes": ["The spectrum is that of independent particles, without local fields or spin–orbit coupling. The free electrons' damping isn't calculated, but taken as 0.1 eV. The transitions between bands are smeared by 0.1 eV, and their lifetimes, which would smooth peaks and dips, are left out.", "A reflectance is a flat surface's at normal incidence, and the colour is that of its mirror reflection in daylight. They and ε are means over polarisations. The film is free-standing and has that mean ε, and the sunlight is AM1.5G. The sphere is far smaller than the wavelength, and a value for a range is a mean over photon energy. The dip is the lowest clear local minimum from 390 to 750 nm, and its place is only rough.", "The lowest plasmon is taken as the first energy at which ε₁ rises through zero with an ε₂ under 2, or under 5 if that zero is sharp. The strongest peak of energy loss can lie far higher. Over 8 eV ε₁ often grazes zero, so the plasmon can be many eV wide, and another zero could have counted. Its energy hasn't been tested against measurement."], "structure": {"cell": {"a": 4.266, "c": 10.088}, "sites": [["Y", "2g", 0, 0.5, 0.2511], ["Pd", "1a", 0, 0, 0], ["Pd", "1b", 0.5, 0.5, 0], ["Pd", "2g", 0, 0.5, 0.6334], ["Ga", "1c", 0.5, 0.5, 0.5], ["Al", "1d", 0, 0, 0.5], ["Al", "2g", 0, 0.5, 0.8734]], "relaxed_in": "r²SCAN", "starting_structure": "a calculated one from the Alexandria database"}, "values": {"unscreened_plasma_energy_of_free_electrons_eV": 5.22, "least_unscreened_plasma_energy_over_polarisations_eV": 4.05, "polarisation_of_plasmon_and_onset": "across c", "lowest_plasmon_eV": 13.8, "interband_onset_eV": null, "reflectance_percent": {"450 nm": 46, "550 nm": 60, "633 nm": 72, "650 nm": 72}, "permittivity_at_633_nm": {"ε1": -11, "ε2": 9.1}, "dip_in_reflectance": {"wavelength_nm": 400, "reflectance_percent": 29}, "interband_ε2": {"0.5 eV": 101, "0.75 eV": 41, "1 eV": 24, "1.25 eV": 17, "1.5 eV": 14, "2 eV": 8.1, "3 eV": 4.7, "5 eV": 6.7}, "plasmonic_quality_−ε1/ε2_at_633_nm": 1.2, "colour_CIELAB": {"L*": 83, "a*": 4, "b*": 16, "C*": 17}, "sunlight_absorbed_by_an_opaque_piece_percent": 31, "daylight_through_a_10_nm_film_percent": 46, "width_of_hyperbolic_range_eV": 0.0, "absorption_of_a_small_sphere_in_water_um2_per_um3": {"400 to 700 nm": 34, "700 to 1350 nm": 4.5}, "mean_interband_ε2_from_800_to_2500_nm": 32}, "ground_state": {"method": "r²SCAN", "program": "dft", "energy_above_hull_meV_per_atom": 57, "magnetic_order": "none"}, "notes_on_the_results": {"notes": ["The free electrons' plasma energy is 5.22 eV (5.7 across c and 4.0 along c). The plasmon is given for light polarised across c, where the crystal conducts best. That polarisation's ε₁ first rises through zero at 3.15 eV, but with an ε₂ of 6.0 that is too damped to count as a plasmon. The lowest zero that is sharp, or has little loss, is the plasmon at 13.80 eV. By axis, the lowest plasmons are: none under 8 eV (a zero at 3.15 eV is too damped) across c and 3.00 eV along c.", "Up to 8 eV, the mean ε₂ of the transitions between bands has a local peak of 8.8 at 3.9 eV. For light polarised across c, the ε₂ of the transitions between bands is already over 1 at 0.3 eV, the lowest energy that is looked at, so no onset is given. A clear window, in which it stays under 1 just above the plasmon, is looked for only where the plasmon lies under 5 eV.", "At 633 nm, depending on the polarisation, it reflects 69% across c and 78% along c, a contrast of 9 points.", "Between 0.5 and 5 eV, a small sphere of it in water absorbs with its most prominent peak at 2.89 eV, where its cross-section for each volume is 53 μm² per μm³ and ε is −1.4 + 3.7i for the polarisation that absorbs most. The sphere's plasmon needs ε₁ near −3.5 and a small ε₂.", "From 4.73 eV to 5.23 eV, ε₁ is negative for one polarisation and positive for another, and that is the widest of several such stretches. But to count as hyperbolic it has to be larger in size than ε₂ in both, and no such range is 0.05 eV wide. Within that stretch it comes nearest at 5.12 eV, where ε is 0.33 + 6.2i across c and −1.5 + 7.6i along c."]}, "run_times": {"this_property": ["r²SCAN single point with independent-particle optics (10 atoms, 294 k-points, 147-point k-mesh for the optics, 147 bands, k·p interpolation between the k-points): 87 s on 4 vCPUs (AMD EPYC)."]}}